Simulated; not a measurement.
{"formula": "Li2MgPuS4", "space_group": "P2/m", "property": "magnetic ordering temperature, exchange couplings and magnons", "method": {"name": "r²SCAN fit to collinear orders' energies, with a classical Monte Carlo", "program": "The DFT code and UppASD 6.0.2", "known_error": "Our tests had too few crystals with such spins to give its error."}, "notes": ["These values belong to the calculated collinear order, which may well not be the real one, and another order would have others.", "The couplings are from the energies of collinear orders, with the relaxed crystal held. 20 runs were made, in cells of up to 32 atoms. The k-meshes have 36 to 70 points.", "The Curie–Weiss temperature is much rougher than an ordering temperature, and can have the wrong sign where couplings compete.", "With the same couplings, quantum spins S would have mean-field and Curie–Weiss temperatures (S + 1)/S times as large as these classical ones.", "The remaining notes are on the crystal's structure and ground state.", "A partly filled 5f shell has several states in r²SCAN, and a calculation can end in one that is up to 0.1 eV per atom above the lowest, with another gap and another ranking of the magnetic orders.", "r²SCAN puts the filled 5f levels of plutonium too high and the empty ones too low, so the real gap may be much wider than r²SCAN's.", "With spin–orbit coupling a gap in r²SCAN is usually too narrow, so it needn't be nearer the real one than the gap without.", "r²SCAN can choose the wrong magnetic order, or give one to a crystal that really has none."], "caution": "Some of these results are doubtful; see the notes after them.", "structure": {"cell": {"a": 6.478, "b": 3.866, "c": 6.48, "beta": 108.87}, "sites": [["Li", "1a", 0, 0, 0], ["Li", "1e", 0.5, 0.5, 0], ["Mg", "1f", 0, 0.5, 0.5], ["Pu", "1g", 0.5, 0, 0.5], ["S", "2m", 0.2411, 0, 0.7409], ["S", "2n", 0.2484, 0.5, 0.251]], "relaxed_in": "r²SCAN", "starting_structure": "a calculated one from the Alexandria database"}, "values": {"neel_temperature_K": null}, "ground_state": {"method": "r²SCAN", "program": "dft", "energy_above_hull_meV_per_atom": 12, "magnetic_order": "antiferromagnetic"}, "notes_on_the_results": {"notes": ["Because of the f moments of Pu, none of the figures below is given as a value.", "They are fitted to E = −Σ J e·e over pairs of unit vectors, so a positive J favours parallel spins. There are 7 couplings, out to 7.7 Å, which take in those of longer bonds. The fit misses the energies by 0.10 meV per spin, where those energies span 10 meV per spin. The spins are Pu 4.0 μB, by the orders' net moments. Spin–orbit coupling is left out, and the functional describes the f moments of Pu badly, so what follows may be far from the truth. One of the orders lies 0.89 meV per spin below the calculated order.", "The chief couplings in meV, each with the first atom's number of such neighbours and how their spins lie: Pu–Pu −3.96 (2 at 3.87 Å, opposed), +0.52 (2 at 6.48 Å, parallel), +0.27 (2 at 6.48 Å, parallel), −0.44 (2 at 7.54 Å, parallel), +0.18 (4 at 7.54 Å, opposed), +0.12 (4 at 7.54 Å, opposed), +0.29 (2 at 7.73 Å, parallel).", "All of one atom's couplings add up to: Pu +8.01 meV. In such a sum each counts as positive where it favours this order. In the model, parallel spins lie 6.7 meV per spin above this order, with the structure held.", "Cooled in UppASD, the model ends in another collinear order, 0.83 meV per spin below this order. That gain is 17.1% of the cooled state's energy. In that state the Pu–Pu pairs at 6.48 Å that are parallel in this order have a mean cosine of 0.00, and the Pu–Pu pairs at 7.54 Å that are parallel in this order have a mean cosine of −1.00.", "In a classical Monte Carlo (UppASD) the cooled state orders at 16 K, against 37 K in mean field. That state isn't the collinear order that was calculated. The Curie–Weiss temperature is −21 K for these classical spins.", "The remaining notes are on the crystal's structure and ground state.", "The ground state's moments on plutonium are the spins alone, without the orbital moments that spin–orbit coupling brings. The real moments on plutonium, and their order, may be quite different, or they may vanish."]}, "run_times": {"this_property": ["r²SCAN single point, 20 runs (spin-polarised): from 10 s (16 atoms, 60 k-points) to 2.1 min (32 atoms, 36 k-points) on 16 vCPUs, summing to 15 min.", "UppASD, classical Heisenberg Monte Carlo temperature scan with the model's ground state (2 spins and 18 couplings per cell, supercells of some thousands of spins): 30 s on 16 vCPUs (AMD EPYC).", "Together these used 4.2 vCPU-hours."]}}